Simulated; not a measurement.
{"fragment": "cyclo[CH2CH2CH2CH2CHCH]", "formula": "C6H10", "face": "tetragonal MoSi₂(110)", "about": "Part of a network of reactions for the thermal atomic layer deposition of MoSi2 on itself. The slab was cut from the crystal at rev-vdW-DF2's lattice (a = 3.215, c = 7.867 Å), and is 6.8 Å thick, with its lowest 50% of atoms held and Mo and Si outermost. In rev-vdW-DF2 its surface energy is 8% above that of the lowest face that was tried, (112), at chemical potentials midway between those of the film's equilibria with its two neighbouring solids. In rev-vdW-DF2's tests of this slab with Cl, CO and an adatom, a finer k-mesh than the energies' moved an energy of adsorption by up to 0.005 eV (0.2%), a wider cell (where the site was the same) by 0.007 eV (0.3%), and more held layers by 0.04 eV (2.1%), where the percentages are of those energies' mean size. The film is taken to be this form of the crystal, though it may grow in another, or be amorphous.", "method": "Plane-wave PAW DFT. rev-vdW-DF2 made the structures and vibrations, from starts that learned potentials proposed, and r²SCAN+rVV10, optB88-vdW and RPBE are single points on those structures. optB88-vdW is close kin to rev-vdW-DF2, so their agreement shows little, and RPBE has no dispersion, so it binds large fragments too weakly. A star marks what is adsorbed. Each fragment is alone in its cell on a clean face, where a film that grows is crowded and rough. Energies are electronic, with no zero-point energy unless they say so. The slab is Mo28Si56, with its lowest 42 atoms held, in a cell of 1.25 nm² by 25 Å, with a dipole correction. Its k-mesh is 2×2 shifted for structures and 3×3 for energies, which are extrapolated from a Gaussian smearing of 0.2 eV. Each energy had a search for lower electronic states. rev-vdW-DF2's also tested for a magnet, and the other methods have spin only where it found one. Free molecules and solids were relaxed in rev-vdW-DF2 too, in cells and meshes of their own, and each method has one cutoff for them and the slab. Atoms count as bonded within 1.22 times the sum of their covalent radii plus 0.1 Å, and hollows of different stacking aren't told apart. Wavenumbers are with the slab held still, so by the reduced mass the stretch of a bond to one of its atoms is too low, by up to about half where that atom is much the lighter.", "search": "The learned potential PET-MAD relaxed 112 starts, which were made by docking it at random sites. It then tried 96 changes to the lowest. Another learned potential relaxed 144 more starts. DFT relaxed 5 of the proposed structures.", "known_errors": ["Against 9 binding energies of H, O and small molecules on Ru, Rh and Ir, derived from measurements, the mean absolute error was 0.33 eV (29% of the mean size) in rev-vdW-DF2, 0.49 (43%) in r²SCAN+rVV10, 0.33 (29%) in optB88-vdW and 0.29 (25%) in RPBE. In rev-vdW-DF2, all of them were too strong. RPBE's error is mostly that of NH₃ and two alkanes, which it binds too weakly or not at all. In rev-vdW-DF2, 7 differences between them of over 0.2 eV (0.61 on average) were 25% off, and 100% had the right sign. So rev-vdW-DF2 missed our pass mark (0.2 eV and 25%, with differences under 50% off and 85% right in sign). Trends between faces are barely tested. No measured case had a halogen, a precursor or a large ligand, or was on Mo or a compound.", "A random 75 early fragments were searched again, about three times as hard and from another seed. In rev-vdW-DF2 that found a state over 0.1 eV lower (3% of a mean formation energy) in 6 of them, by at most 0.8 eV. The larger ones among them had had about 50 to 65 starts on PET-MAD, where later ones have 112."], "adsorption_energy_eV": {"reaction": "cyclo[CH2CH2CH2CH2CHCH](g) → cyclo[CH2CH2CH2CH2CHCH]*", "rev-vdW-DF2": -1.35, "r²SCAN+rVV10": -1.53, "optB88-vdW": -1.29, "RPBE": 0.01, "range": "1.54 eV, 147% of their mean size (0.24 eV without RPBE)", "signs": "too near zero to tell"}, "formation_energy_eV": {"reaction": "6 CH4(g) → cyclo[CH2CH2CH2CH2CHCH]* + 7 H2(g)", "rev-vdW-DF2": 3.87, "r²SCAN+rVV10": 4.39, "optB88-vdW": 3.92, "RPBE": 6.03, "range": "2.16 eV, 47% of their mean size (0.52 eV without RPBE)", "signs": "agree"}, "desorption": {"about": "Whole, by detailed balance with an ideal gas, assuming that every collision sticks with no barrier, on 15 sites a nm². It may react sooner. The adsorbate's atoms vibrate harmonically on a rigid slab, with imaginary modes and those under 50 cm⁻¹ raised to that, which understates the entropy of what is loosely bound.", "°C": [200, 300, 400], "rev-vdW-DF2_zero_point_change_on_adsorbing_eV": -0.02, "free_energy_of_adsorption_at_10_Pa_eV": {"rev-vdW-DF2": [0.0, 0.28, 0.57], "r²SCAN+rVV10": [-0.18, 0.11, 0.4], "optB88-vdW": [0.06, 0.35, 0.63]}, "log10_rate_constant_per_s": {"rev-vdW-DF2": [3.9, 6.4, 8.1], "r²SCAN+rVV10": [2.1, 4.9, 6.8], "optB88-vdW": [4.6, 7.0, 8.6], "range": [2.5, 2.1, 1.8]}, "unbound_at_this_structure_or_too_weakly_bound_for_a_rate_in": ["RPBE"]}, "in_rev-vdW-DF2": {"bonded": "C to 1 Mo and 1 Si (×2); H to 1 Mo (×2)", "bonds_to_the_slab_Å": {"C1–Si(s)": [1.94], "C1–Mo(s)": [2.65], "H2–Mo(s)": [2.04], "C3–Si(s)": [1.94], "C3–Mo(s)": [2.65], "H4–Mo(s)": [2.05]}, "own_bonds_Å": {"C1–H2": 1.17, "C1–C3": 1.52, "C3–H4": 1.17, "C3–C5": 1.53, "C5–C8": 1.54, "C8–C11": 1.53, "C1–C14": 1.53, "C11–C14": 1.54}, "bader_charge_e": -1.3, "bader_charges_e": {"C1": -0.61, "C3": -0.61, "C5": 0.04, "C8": 0.04, "C11": 0.04, "C14": 0.04}, "work_function_eV": {"clean": 4.45, "with_it": 3.96}, "d_band_centre_of_the_bonded_atoms_when_clean_eV": -0.11, "largest_move_of_a_slab_atom_Å": 0.18, "wavenumbers_cm-1": "62 101 110 201 235 275 313 347 441 469 591 657 794 818 862 876 903 917 1002 1023 1029 1043 1045 1113 1122 1191 1222 1239 1287 1299 1316 1324 1353 1373 1417 1418 1433 1440 2243 2272 2896 2898 2908 2916 2952 2953 2967 2968", "poses_and_their_eV_above_it_on_the_structures_mesh": [["C to 1 Mo and 1 Si (×2); H to 1 Mo (×2)", 0.0], ["C to 1 Mo and 1 Si; H to 1 Mo (×2); C to 1 Si", 0.01], ["C to 1 Mo (×2)", 0.25]], "structure_Å": "C1 0.00 0.00 1.72; H2 -0.24 1.14 1.81; C3 -1.34 -0.71 1.71; H4 -1.10 -1.85 1.81; C5 -2.18 -0.44 2.97; H6 -2.47 0.62 2.97; H7 -3.11 -1.03 2.96; C8 -1.34 -0.74 4.23; H9 -1.92 -0.50 5.13; H10 -1.13 -1.83 4.27; C11 -0.01 0.03 4.23; H12 0.56 -0.22 5.13; H13 -0.22 1.11 4.27; C14 0.83 -0.27 2.98; H15 1.76 0.33 2.97; H16 1.13 -1.33 2.97; Si(s) 0.75 -0.57 0.02; Mo(s) -0.21 1.94 -0.07; Si(s) -2.09 -0.14 0.02; Mo(s) -1.13 -2.65 -0.07"}, "run_times": ["a search for a fragment's poses with the learned potential PET-MAD (100 atoms): 560 s on 16 vCPUs (AMD EPYC).", "relaxations with a learned potential, and not DFT (100 atoms): 24 s on one shared H100.", "rev-vdW-DF2 relaxation of a slab, 6 runs (84 to 100 atoms): 23 to 383 s each on 16 vCPUs (AMD EPYC, Intel Xeon).", "rev-vdW-DF2 single point on a slab, with a search for lower electronic states, 4 runs (84 to 100 atoms): 23 to 541 s each on 16 vCPUs (AMD EPYC).", "r²SCAN+rVV10 single point on a slab, with a search for lower electronic states, 2 runs (84 to 100 atoms): 89 to 277 s each on 16 vCPUs (AMD EPYC, Intel Xeon).", "optB88-vdW single point on a slab, with a search for lower electronic states, 2 runs (84 to 100 atoms): 34 to 64 s each on 16 vCPUs (AMD EPYC).", "RPBE single point on a slab, with a search for lower electronic states, 2 runs (84 to 100 atoms): 37 to 82 s each on 16 vCPUs (AMD EPYC, Intel Xeon).", "rev-vdW-DF2 force constants of an adsorbate by finite differences in the DFT code, 3 runs (100 atoms): 545 to 1,092 s each on 16 vCPUs (AMD EPYC, Intel Xeon)."]}